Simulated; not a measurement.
{"step": "Al(C2H5)(dmap)* → Al(C2H5)* + dmap*", "abbreviations": {"dmap": "1-dimethylamino-2-propoxide, C5H12NO"}, "face": "NiAl(100)", "about": "Part of a network of reactions for the thermal atomic layer deposition of NiAl on itself. The slab was cut from the crystal at rev-vdW-DF2's lattice (a = 2.881 Å), and is 8.6 Å thick, with its lowest 57% of atoms held and Al outermost. In rev-vdW-DF2 its surface energy is 26% above that of the lowest face that was tried, (110), at chemical potentials midway between those of the film's equilibria with its two neighbouring solids. In rev-vdW-DF2's tests of this slab with Cl, CO and an adatom, a finer k-mesh than the energies' moved an energy of adsorption by up to 0.02 eV (1.4%), a wider cell (where the site was the same) by 0.007 eV (0.4%), and more held layers by 0.03 eV (1.9%), where the percentages are of those energies' mean size.", "method": "Plane-wave PAW DFT in our DFT code. rev-vdW-DF2 made the structures and vibrations, from starts that learned potentials proposed, and r²SCAN+rVV10, optB88-vdW and RPBE are single points on those structures. optB88-vdW is close kin to rev-vdW-DF2, so their agreement shows little, and RPBE has no dispersion, so it binds large fragments too weakly. A star marks what is adsorbed. Each fragment is alone in its cell on a clean face, where a film that grows is crowded and rough. Energies are electronic, with no zero-point energy unless they say so. The slab is Al72Ni54, with its lowest 72 atoms held, in a cell of 1.49 nm² by 27.5 Å, with a dipole correction. Its k-mesh is 2×2 shifted for structures and 3×3 shifted for energies, which are extrapolated from a Gaussian smearing of 0.2 eV. Each energy had a search for lower electronic states. rev-vdW-DF2's also tested for a magnet, and the other methods have spin only where it found one. Wavenumbers are with the slab held still, so by the reduced mass the stretch of a bond to one of its atoms is too low, by up to about half where that atom is much the lighter. Reactants and products are each at their lowest found, and apart, from runs that aren't among those timed here. Atoms count as bonded within 1.22 times the sum of their covalent radii plus 0.1 Å, and hollows of different stacking aren't told apart.", "search": "The learned potential PET-MAD began 32 scans, and refined the lowest. Another learned potential climbed from 32 copies of the lowest tops. A second search began from a low pose of Al(C2H5)(dmap)* that DFT had relaxed. DFT tried 5 of the lowest paths, and a lower one may exist. Moves between sites and conformers are taken to be faster than the step. One calculator jumped between all these structures, which is the likely cause of any warning on its trajectory's energy.", "known_errors": ["Against 15 barriers of small molecules on Ru, Rh, Ir and NiAl, derived from measurements (three are those of functionals that match molecular beams, one of them RPBE), the mean absolute error was 0.41 eV (46% of the mean size) in rev-vdW-DF2, 0.50 (55%) in r²SCAN+rVV10, 0.35 (39%) in optB88-vdW and 0.16 (18%) in RPBE. On average rev-vdW-DF2 put the 7 from the gas 0.56 eV (77%) too low, the 5 splittings on the surface 0.29 eV (31%) too low and the 3 recombinations 0.28 eV (22%) too high. In rev-vdW-DF2, 29 differences between them of over 0.2 eV (0.87 on average) were 58% off, and 86% had the right sign. So rev-vdW-DF2 missed our pass mark (0.2 eV and 25%, with differences under 50% off and 85% right in sign). RPBE met it. Trends between faces are barely tested. No measured case had a halogen, a precursor or a large ligand, or was on Mo or a silicide.", "In all 26 whole reactions that were checked against tabulated enthalpies (of metal halides, carbonyls and RuO₄), all four methods put the way from the gaseous precursor to the film too far uphill, by a mean 1.6 to 1.9 eV a molecule (47% to 57% of the mean size). Their spread doesn't show this error, and how it's shared among the steps is unknown.", "A random 162 steps were searched again on PET-MAD alone, about three times as hard and from another seed. In rev-vdW-DF2 its top was over 0.1 eV lower (about 14% of a typical barrier) in 24, and that much higher in 11. Only 10 of the lower ones were converged saddles that lead to the products, and those were at most 0.5 eV lower.", "As a test of the program alone, VASP made r²SCAN+rVV10 single points on the same structures for 1099 steps of smaller fragments without spin. Its barriers differed from our DFT code's by a mean 0.004 eV (0.6% of their mean size), and by at most 0.03."], "outcome": "The top is a saddle that was converged on DFT's forces, with a negative curvature along its mode. DFT relaxations from its two sides gave the structures before and after it. Those could stop at 0.05 eV/Å, so either may be a shelf and no true minimum.", "top_above_the_reactants_eV": {"rev-vdW-DF2": 0.43, "r²SCAN+rVV10": 0.55, "optB88-vdW": 0.4, "RPBE": 0.31, "range": "0.24 eV, 57% of their mean size (0.15 eV without RPBE)"}, "reaction_energy_eV": {"rev-vdW-DF2": -0.33, "r²SCAN+rVV10": -0.29, "optB88-vdW": -0.32, "RPBE": -0.59, "range": "0.30 eV, 78% of their mean size (0.04 eV without RPBE)", "signs": "agree"}, "rates": {"about": "By transition-state theory, at kT/h over the highest in free energy of the top and the two sides, with no tunnelling, diffusion or count of equivalent paths. Where two fragments meet, a constant is per site, and is to be multiplied by both coverages. The adsorbate's atoms vibrate harmonically on a rigid slab, with imaginary modes and those under 50 cm⁻¹ raised to that, which understates the entropy of what is loosely bound.", "°C": [200, 300, 400], "forward": {"rev-vdW-DF2_zero_point_change_to_the_top_eV": -0.03, "rev-vdW-DF2_prefactor_over_the_top_at_300_°C_per_s": "8.6e+12", "log10_rate_constant_per_s": {"rev-vdW-DF2": [8.6, 9.4, 9.9], "r²SCAN+rVV10": [7.3, 8.3, 9.0], "optB88-vdW": [8.9, 9.7, 10.2], "RPBE": [9.9, 10.4, 10.8], "range": [2.6, 2.1, 1.8], "range_without_RPBE": [1.6, 1.4, 1.2]}}, "backward": {"rev-vdW-DF2_zero_point_change_to_the_top_eV": -0.01, "rev-vdW-DF2_prefactor_over_the_top_at_300_°C_per_s": "2.8e+12", "log10_rate_constant_per_s": {"rev-vdW-DF2": [4.4, 5.8, 6.8], "r²SCAN+rVV10": [3.5, 5.1, 6.2], "optB88-vdW": [4.9, 6.2, 7.1], "RPBE": [2.9, 4.5, 5.7], "range": [2.0, 1.7, 1.4], "range_without_RPBE": [1.4, 1.1, 0.9]}}}, "in_rev-vdW-DF2": {"apart": {"Al(C2H5)(dmap)*": "Al to 4 Al; O to 1 Al; N to 1 Al", "Al(C2H5)*": "Al to 4 Al", "dmap*": "O to 2 Al; N to 1 Al"}, "along_the_path": {"before": {"eV_against_the_top_on_the_structures_mesh": -0.44, "parting_Al1–O15_Å": 1.93, "bonded": "Al to 4 Al; O to 1 Al; N to 1 Al"}, "top": {"eV_against_the_top_on_the_structures_mesh": 0.0, "parting_Al1–O15_Å": 2.77, "bonded": "Al to 2 Al; O to 1 Al; N to 1 Al"}, "after": {"eV_against_the_top_on_the_structures_mesh": -0.69, "parting_Al1–O15_Å": 4.24, "bonded": "Al to 4 Al; O to 1 Al; N to 1 Al"}}, "at_the_top": {"bonds_to_the_slab_Å": {"Al1–Al(s)": [2.53, 2.58], "O15–Al(s)": [1.79], "N19–Al(s)": [2.19]}, "own_bonds_Å": {"Al1–C2": 1.99, "C2–C5": 1.54, "C9–C13": 1.53, "C13–O15": 1.41, "C13–C16": 1.53, "C16–N19": 1.51, "N19–C20": 1.49, "N19–C24": 1.49}, "bader_charge_e": "not given, as its basins were doubtful", "work_function_eV": {"clean": 4.24, "with_it": 3.5}, "largest_move_of_a_slab_atom_Å": 0.2, "wavenumbers_cm-1": "111i 38 58 64 78 82 99 115 139 164 184 202 207 222 231 234 279 296 314 344 350 381 448 478 496 532 572 579 799 860 889 890 926 926 959 982 992 1062 1073 1079 1125 1157 1158 1162 1206 1208 1274 1305 1346 1353 1361 1362 1379 1395 1401 1413 1423 1426 1431 1438 1441 1443 1449 1455 2880 2899 2903 2910 2910 2923 2928 2943 2947 2971 2975 2987 2991 2996 3009 3017 3018", "structure_Å": "Al1 0.00 0.00 2.09; C2 -0.09 -0.06 4.08; H3 0.17 -1.10 4.37; H4 0.72 0.57 4.48; C5 -1.44 0.34 4.70; H6 -2.26 -0.31 4.34; H7 -1.72 1.37 4.43; H8 -1.43 0.28 5.80; C9 2.49 3.33 3.60; H10 2.55 3.81 4.59; H11 2.84 2.29 3.69; H12 3.16 3.85 2.91; C13 1.06 3.33 3.06; H14 0.42 2.82 3.81; O15 0.96 2.58 1.86; C16 0.57 4.77 2.94; H17 0.59 5.20 3.96; H18 1.27 5.36 2.32; N19 -0.81 5.00 2.37; C20 -1.75 3.98 2.91; H21 -1.72 3.98 4.01; H22 -1.50 2.99 2.52; H23 -2.77 4.25 2.58; C24 -1.25 6.33 2.88; H25 -1.28 6.31 3.98; H26 -0.55 7.11 2.54; H27 -2.25 6.56 2.49; Al(s) 1.19 -1.05 0.06; Al(s) -0.98 0.96 -0.04; Al(s) 1.16 2.93 0.12; Al(s) -0.87 5.06 0.18"}}, "notes": ["Whatever has over nine atoms other than H is in a wider cell than the rest. Each energy is taken against its own cell's clean slab."], "run_times": ["a search for a fragment's poses with the learned potential PET-MAD (153 atoms): 1,273 s on 16 vCPUs (AMD EPYC).", "a search for a step's saddles with the learned potential PET-MAD, 2 runs (153 atoms): 1,426 to 3,041 s each on 16 vCPUs (AMD EPYC, Intel Xeon).", "rev-vdW-DF2 search for a saddle and its ends in our DFT code, with the learned potential PET-MAD choosing the steps, 2 runs (153 atoms): 1,316 to 8,273 s each on 16 vCPUs (AMD EPYC, Intel Xeon).", "rev-vdW-DF2 relaxation of a slab in our DFT code (126 atoms): 69 s on 16 vCPUs (Intel Xeon).", "rev-vdW-DF2 single point on a slab in our DFT code, with a search for lower electronic states, 2 runs (126 atoms): 41 to 721 s each on 16 vCPUs (AMD EPYC).", "r²SCAN+rVV10 single point on a slab in our DFT code, with a search for lower electronic states, 2 runs (126 to 153 atoms): 311 to 594 s each on 16 vCPUs (Intel Xeon).", "optB88-vdW single point on a slab in our DFT code, with a search for lower electronic states, 2 runs (126 to 153 atoms): 245 to 259 s each on 16 vCPUs (Intel Xeon).", "RPBE single point on a slab in our DFT code, with a search for lower electronic states, 2 runs (126 to 153 atoms): 105 to 196 s each on 16 vCPUs (Intel Xeon).", "searches for saddles and their ends with a learned potential, and not DFT (153 atoms): 28 s on one shared H100.", "a run of our DFT code that needed more memory (153 atoms): 1,494 s on 16 vCPUs (Intel Xeon).", "rev-vdW-DF2 single point on a slab in our DFT code, with a search for lower electronic states (153 atoms): 354 s on 32 vCPUs (AMD EPYC).", "rev-vdW-DF2 force constants of an adsorbate by finite differences in our DFT code, 5 runs (153 atoms): 844 to 2,443 s each on 16 vCPUs (Intel Xeon)."]}